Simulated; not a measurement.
{"formula": "SrPd4Sn2", "space_group": "P4_2/mnm", "property": "Mössbauer parameters", "of": {"nucleus": "119Sn"}, "method": {"name": "r²SCAN", "program": "dft", "known_error": "In our tests its isomer shifts missed 27 measured ones by 0.12 mm/s on average, and its splittings were typically a quarter off, and too large for tin(II)."}, "notes": ["The parameters are for atoms at rest. Velocities are for the γ ray of 23.87 keV. The splitting has the sign of eQVzz, for the excited level's tabulated quadrupole moment Q of −132 mb (Stone, IAEA, INDC(NDS)-0833, 2021).", "The isomer shift is against CaSnO₃ or SnO₂, from the density at the nucleus by a straight line that is fitted to the measured shifts of 27 sites. How well it ranks similar crystals hasn't been tested.", "Spin–orbit coupling is left out, which can move the gradients at and beside Sn. In our tests it moved some heavy elements' by next to nothing, and Bi's in Bi₂Se₃ by over half."], "caution": "The crystal's structure or ground state is in some doubt; see the notes after the results.", "structure": {"cell": {"a": 8.27, "c": 4.121}, "sites": [["Sr", "2a", 0, 0, 0], ["Pd", "8i", 0.1593, 0.5803, 0], ["Sn", "4f", 0.2758, 0.2758, 0]], "relaxed_in": "r²SCAN", "starting_structure": "a calculated one from the Alexandria database"}, "values": {"sites": {"Sn": {"isomer_shift_mm_per_s": 1.84, "quadrupole_splitting_mm_per_s": -0.67, "Vzz_1e21_V_per_m2": 8.05, "asymmetry": 0.06, "Vzz_axis": "at right angles to c"}}}, "ground_state": {"method": "r²SCAN", "program": "dft", "energy_above_hull_meV_per_atom": 73, "magnetic_order": "none"}, "notes_on_the_results": {"notes": ["At Sn, a coarser mesh of k-points changes the quadrupole splitting by 0.05 mm/s.", "By Löwdin's projections, Sn's valence shell holds 1.34 s and 2.74 p electrons, of which the p orbital along the axis of Vzz holds 0.90 electrons, and the two across it 0.92 each on average. These counts move charge from anions to cations, so they compare only between sites with like neighbours, and to about 0.03 electron. In our tests an imbalance of under 0.2 electron followed the gradient poorly. In a few test crystals an s electron was worth about +3.6 mm/s of shift, and a p electron −0.4.", "The remaining notes are on the crystal's structure and ground state.", "The crystal lies 73 meV per atom above another structure of this formula, one built by analogy with a form of SrNi₄Sn₂, in space group I4/mcm."]}, "run_times": {"this_property": ["r²SCAN single point with electric field gradients (14 atoms, 640 k-points): 22 s on 16 vCPUs (Intel Xeon).", "r²SCAN single point with electric field gradients (14 atoms, 300 k-points): 38 s on 4 vCPUs (Intel Xeon).", "r²SCAN single point (14 atoms, 300 k-points): 73 s on 4 vCPUs (Intel Xeon).", "Together these used 13 vCPU-minutes."]}}